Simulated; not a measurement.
{"material": "amorphous Ge₃₆Te₃₉S₂₅", "nominal_atomic_percent": {"Ge": 36.0, "S": 25.0, "Te": 39.0}, "how_its_cells_were_made": "A learned potential (a NEP) cooled 6 melts of about 100 atoms (starting temperature 1200 K) at 0.7 K/ps, under 0.3 GPa, and another, PET-MAD, annealed them. VASP, in r²SCAN+rVV10 without spin, then relaxed each glass's atoms and volume at 0 K. The melts were cooled under a load, which was chosen to bring six trial glasses near their measured densities. So fast a quench leaves more disorder than a real glass has, and the composition may really crystallise or unmix.", "cell": "Number 4 of 6. One cell's values scatter about the glass's.", "atoms_in_the_cell": {"Ge": 36, "S": 25, "Te": 39}, "structure": {"method": "A learned potential's quench, last relaxed in r²SCAN+rVV10 by our DFT code.", "cubic_cell_side_angstrom": 14.521, "positions_angstrom": {"Ge": [[13.03, 6.52, 10.03], [7.94, 6.02, 3.32], [13.72, 8.4, 2.73], [13.73, 0.88, 2.02], [11.38, 1.84, 13.61], [7.6, 1.25, 13.75], [10.58, 5.06, 5.66], [12.07, 12.39, 9.4], [3.8, 7.5, 12.3], [5.46, 8.45, 0.83], [14.45, 3.71, 12.9], [10.12, 3.76, 12.72], [2.16, 5.23, 1.45], [2.44, 10.04, 2.9], [2.0, 2.76, 4.01], [6.63, 4.63, 7.83], [2.93, 10.78, 8.66], [1.76, 6.69, 9.53], [9.4, 10.62, 4.68], [5.96, 9.86, 2.97], [1.44, 4.24, 9.75], [10.37, 7.85, 11.94], [9.67, 4.0, 10.23], [4.83, 11.92, 11.19], [12.25, 12.97, 12.7], [3.43, 2.95, 7.27], [13.58, 11.66, 2.12], [9.78, 2.19, 2.73], [4.39, 6.27, 1.04], [9.59, 3.04, 6.76], [0.66, 13.0, 8.29], [9.15, 11.3, 11.5], [3.42, 14.23, 8.6], [13.74, 6.12, 4.67], [8.11, 7.27, 5.47], [7.19, 13.29, 3.98]], "S": [[4.53, 5.65, 13.34], [4.45, 4.93, 7.39], [1.64, 7.45, 11.65], [10.28, 2.37, 8.77], [3.76, 2.08, 5.25], [12.2, 9.89, 2.05], [0.61, 10.79, 8.27], [13.12, 13.77, 7.93], [1.28, 3.29, 7.68], [13.78, 4.38, 10.42], [4.49, 1.68, 8.73], [12.74, 6.4, 2.68], [9.73, 4.54, 3.54], [4.05, 9.24, 13.72], [13.52, 11.96, 11.01], [14.43, 7.17, 8.36], [10.37, 7.29, 5.64], [2.15, 13.84, 6.78], [3.02, 10.68, 11.0], [1.74, 13.93, 10.05], [7.37, 3.11, 6.4], [12.74, 4.49, 5.8], [7.37, 6.72, 7.52], [7.5, 9.4, 5.48], [0.6, 5.61, 0.02]], "Te": [[8.45, 12.71, 6.12], [10.08, 13.61, 10.64], [2.87, 2.66, 1.56], [3.83, 8.58, 4.44], [7.57, 7.41, 14.14], [6.83, 10.9, 12.56], [0.73, 11.63, 4.12], [1.82, 5.42, 4.26], [12.88, 8.6, 11.54], [5.8, 4.67, 2.61], [14.19, 8.64, 5.29], [5.36, 7.67, 10.2], [10.56, 1.26, 5.19], [11.92, 13.56, 2.55], [8.26, 11.69, 2.26], [5.79, 0.37, 0.86], [6.75, 0.46, 11.41], [1.26, 14.47, 0.62], [8.86, 9.83, 9.37], [10.56, 6.25, 9.21], [11.57, 5.74, 13.4], [0.14, 12.05, 14.3], [1.24, 8.53, 1.13], [9.76, 14.52, 14.51], [7.07, 1.31, 3.21], [14.48, 1.28, 4.47], [4.2, 11.7, 1.75], [3.52, 8.11, 8.21], [13.21, 1.05, 12.04], [2.34, 2.95, 11.73], [4.53, 13.05, 4.13], [12.59, 3.04, 1.12], [7.84, 3.82, 13.97], [11.21, 10.34, 7.99], [10.59, 10.4, 13.46], [7.07, 4.27, 10.36], [9.04, 7.91, 1.85], [4.32, 14.22, 12.42], [5.6, 12.78, 8.83]]}}, "density": {"method": "The volume that VASP's r²SCAN+rVV10 gave after the learned potential's quench.", "known_error": "It was about 4% under the measured density in 32 chalcogenide glasses and films.", "g_per_cm3": 4.55}, "thermal_conductivity": {"method": "Calculated by the harmonic theory of Allen and Feldman, in r²SCAN+rVV10 without spin, by our plane-wave PAW DFT code. That relaxed the cell's atoms again at its volume, to 0.003 eV/Å, and found its force constants by perturbation theory, at 300 eV and Γ. They were interpolated to 4×4×4 wavevectors, with the long-ranged forces of the Born charges. A mode's diffusivity sums its couplings to the others by the heat flux, and we gave that sum's delta function a Gaussian's standard deviation of 0.42 meV, which is four spacings of the lower half of the modes. The modes have Bose–Einstein statistics, and the structure is frozen at every temperature. Anharmonicity, the long free paths of sound waves, any electrons' heat and a film's interfaces are left out.", "known_error": "It usually reads low, and it failed its check on changes. For about 35 chalcogenide glasses and films at room temperature, it gave a median of about 0.75 of the measured value, and 0.6 to 1.15 for eight in ten. Most bulk selenides read about 0.7, as did Ge₂Sb₂Te₅, the best-measured film, while one laboratory's films and two Te-rich glasses mostly read high. It followed the changes among bulk Ge–Ga–Se glasses, but among like tellurides it did worse than assuming none. Other temperatures are unchecked, and many such glasses soften or crystallise below 600 K.", "at_300_k_w_per_m_k": 0.136, "along_x_y_and_z_at_300_k_w_per_m_k": [0.146, 0.154, 0.106], "by_temperature_w_per_m_k": {"100 K": 0.122, "150 K": 0.129, "200 K": 0.133, "250 K": 0.135, "300 K": 0.136, "400 K": 0.137, "500 K": 0.137, "600 K": 0.138}}, "dielectric_response": {"method": "Perturbation theory in r²SCAN+rVV10 by our DFT code, on one shifted k-point, with the ions' part from the harmonic modes at Γ. One soft mode can dominate that part in a cell.", "known_error": "These weren't checked against measurements, and defect levels in a quenched cell's gap can inflate them. In 99 chalcogenide cells the electronic constant was a median 6% above that of a method in VASP, and the static one 9%. In this cell, the program warned that the k-points may be too few for this response.", "electronic_dielectric_constant": 10.7, "static_dielectric_constant": 20.6, "mean_born_charges_e": {"Ge": 2.27, "S": -1.9, "Te": -0.88}}, "run_times": ["r²SCAN+rVV10 relaxation, perturbation theory with a field and Allen–Feldman sums in our DFT code (100 atoms): 798 s on 16 vCPUs (AMD EPYC)."]}